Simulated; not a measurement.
{"formula": "Sc2VCo3", "space_group": "R-3m", "property": "magnetic ground state among collinear orders", "method": {"name": "r²SCAN", "program": "dft", "known_error": "On metals of V to Ni other than oxides and halides in our tests, it told rightly whether a magnet has a net moment or is an antiferromagnet in 82 of 96, made strong magnets' net moments 14% too large on average, and gave moments to 13 of 22 that have no magnetic order. Its competing phases and elements may have used any of our builds. Put on one zero, their energies agreed within 0.13 meV per atom in nine of ten, but about one magnetic run in fifty ended in another state."}, "notes": ["r²SCAN puts the magnetic metals Cr, Fe and Co too low in energy beside many of their compounds, so one that has been made can seem unstable, most of all where that element is among its competing phases."], "values": {"magnetic_order": "none", "kind_of_order_is_decided_in_this_method": true, "net_moment_μB_per_formula_unit": 0.0}, "structure": {"cell": {"a": 5.08, "c": 11.064}, "sites": [["Sc", "6c", 0, 0, 0.3719], ["V", "3a", 0, 0, 0], ["Co", "9d", 0.5, 0, 0.5]], "relaxed_in": "r²SCAN", "starting_structure": "a calculated one, made by putting other elements into a structure from the Materials Project or the Crystallography Open Database and relaxing it with the learned potential PET-OMat"}, "ground_state": {"method": "r²SCAN", "program": "dft", "energy_above_hull_meV_per_atom": 43}, "notes_on_the_results": {"notes": ["No lower state came from starting with parallel or opposed spins. The first, coarse run had moments, which died in the relaxation."]}}